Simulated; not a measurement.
{"film": "amorphous In–Zn oxide (In:Zn = 5:1)", "defect": "an added H₂ molecule", "series": "H₂ molecules in amorphous In–Zn oxide (In:Zn = 5:1), from site to site", "method": "Plane-wave PAW DFT in our DFT code, at the one k-point (¼, ¼, ¼) and at the film's own fixed lattice. r²SCAN found the structures, with the middle of a smooth cutoff at 330 eV in the searches and then at 540 eV. HSE06, DD-PBE0 and HISS are single points at those structures, at 510 eV. DD-PBE0 has 1/ε∞ = 0.244 of exact exchange, by the film's calculated ε∞, and HISS is a double range-separated hybrid. An even number of electrons was relaxed without spin, and then tested for a lower magnetic state in r²SCAN, but in the hybrids only at saddles with a narrow gap. \"HSE06, relaxed\" is no single point, but has each structure converged again in HSE06. At each charge DFT relaxed starting structures about the site, and for a full shell that stayed there a learned potential proposed more. The lowest form at the site was taken, which needn't be the lowest in the cell. Where hops were searched, it then settled, step by step, into any lower minimum that it reaches with its electrons kept, either over less than 0.2 eV or, if that minimum is no hop away, by a way no higher than its lowest hop. Values are for the settled form unless they say otherwise. Only intact H₂ was searched, and a split pair may lie lower. Its turning is treated as a harmonic vibration, which is crude in a wide void. A formation energy has the Fermi level at the conduction edge, counts O from ½O₂ and H from ½H₂ at rest, and has Kumagai and Oba's correction for a charge's images. A level (q/q′) is the Fermi level at which those charges tie. Levels are counted from the same method's conduction edge in the perfect cell, with its atoms at rest, so a negative one is in the gap and a positive one in the band. That edge is at Γ, from a 2×2×2 mesh. Electrons that spread over more than a quarter of the atoms are the band's, and give no value. Atoms' shares and charges, lengths and harmonic wavenumbers are r²SCAN's. A free energy adds the ideal gas and three modes for each atom that comes or goes, and no other change in the film's vibrations or edges. To see whether the glass itself had relaxed, each full shell's form was undone, with any missing O put back in the best of up to 25 holes. A form one hop away wasn't, and may include such a gain. It's the end of one of the lowest few hops, and others may end lower. In, Ga and Zn count as bonded to O within 2.65, 2.35 and 2.5 Å, and to H within 2.45, 2.2 and 2.25. A bond to O is broken or made if it passes that by 0.15 Å on both sides. Coordinates are in Å from the O, the vacant site, the H or the middle of two H.", "film's_making": "The film is modelled by 7 cubic, periodic and stoichiometric cells of 174 atoms, with no surface and no hydrogen of their own. A learned potential cooled each from a melt, at 30 K/ps from 1,900 to 700 K, at no pressure. Most compositions were cooled more slowly, but those like this one then tend to crystallise. 1 more of this film's cells was dropped for beginning to crystallise. r²SCAN relaxed the cells to zero pressure, though a cube keeps a shear stress of about 1 GPa, and aged them: it put a vacancy (neutral, and +2) or a proton at each O, or a hydride beside each metal atom, relaxed, undid that and relaxed again, and kept any form that was over 0.04 eV lower with no O–O or metal–metal bond. A wider search can still find lower ones. A sputtered or ALD film isn't made so, and its structure may differ.", "known_errors": "At 34 sites r²SCAN's search was repeated with twice the effort and another seed. Of their 60 forms, 49 kept their energy within 0.05 eV. Seven came out lower, by up to 0.4 eV (about 30% of r²SCAN's gap), and four higher, by up to 0.75. Forms in five compositions were relaxed again in cells eight times as large, in r²SCAN at the lower cutoff and with no new search. Some bare vacancies then gave their electrons to the band, and fell by 0.4 to 1.5 eV (30% of r²SCAN's gap or more), so the small cell can hold forms that a film wouldn't. They were all three neutral ones whose filled level lay within 0.3 eV of the conduction edge, three of 13 from there to 0.7, and seven of nine at +1 within 0.6, but none of 13 deeper forms. With electrons kept at the defect, 39 levels moved by 0.05 eV (root mean square; 4% of that gap), and 81 formation energies by 0.06, but 20 others, in which more than five atoms move over 0.5 Å, by 0.18 (15%). At the same structures, 16 r²SCAN levels differed in VASP by 0.04 eV, and 40 formation energies by 0.07 (root mean squares; 3 and 5% of the gap). From each method's conduction edge, 29 levels lay on average 0.57 eV higher in r²SCAN than in the RPA with G₀W₀'s edge, and 0.40 higher in HSE06 (19 and 14% of G₀W₀'s gap). DD-PBE0's and HISS's differed from the RPA's by 2 and 5% of it (root mean squares), though their gaps are 17% wider.", "lab_check": "We found no measured energy of H₂ in such a film, so that is unchecked. In crystalline ZnO, r²SCAN's harmonic H–H stretch was 1.4% under the one that measured lines imply.", "cell": {"atoms": "In60 Zn12 O102", "side_Å": 13.26, "film's_density_g/cm³": 6.63}, "site": "cell 7, site 72, an O that was chosen beside its cell's widest void", "cell's_gap_eV": {"r²SCAN": 0.7, "HSE06": 1.76, "DD-PBE0": 2.39, "HISS": 2.64, "HSE06, relaxed": 1.83}, "charges": [{"charge": "0", "starting_structures": "33, of which 6 went to another place or bonding", "hydrogen_is": "H₂", "hydrogen": [{"nearest_O_Å": 2.138, "other_H_Å": 0.747, "Bader_charge_e": -0.04}, {"nearest_O_Å": 2.1, "other_H_Å": 0.747, "Bader_charge_e": 0.02}], "from_the_chosen_site_Å": 2.26, "film's_change": {"furthest_move": "O by 0.11 Å"}, "atoms_within_3.5_Å_xyz": "H -0.06 0.32 0.19; H 0.06 -0.32 -0.19; O -0.48 -2.32 0.11; O -0.64 2.25 0.90; O 2.47 0.61 -0.82; In -1.22 -1.49 1.91; In 1.42 2.37 0.02; O -2.70 -0.12 1.02; Zn 2.00 -0.88 -1.98; In -2.43 1.75 -0.14; O -0.21 0.00 3.04; O 0.49 -0.35 -3.00; O 0.29 2.56 -1.80; O -2.61 0.34 -1.73; O 2.45 1.36 1.82; In -1.43 -1.05 -2.92; O 2.54 -1.55 1.76", "H's_wavenumbers_cm⁻¹": [4279, 711, 494, 440, 406, 184], "formation_energy_eV": {"r²SCAN": 0.31, "HSE06": 0.41, "DD-PBE0": 0.4, "HISS": 0.33, "HSE06, relaxed": 0.42}, "to_add_for_a_free_energy_eV": {"for its H, against 0.05 bar of H₂": {"100 °C": 0.6, "250 °C": 0.81, "400 °C": 1.01}}}], "note_on_the_runs": "A run of rough relaxations has up to four, with the time of all and the steps of the longest.", "run_times": ["rough r²SCAN relaxations of a search, in our DFT code, 10 runs (174 to 176 atoms): 47 to 471 s each on 8 vCPUs (AMD EPYC).", "relaxations with a learned potential, and not DFT (176 atoms): 4 s on one shared H100.", "r²SCAN relaxation and single point, in our DFT code (176 atoms): 232 s on 8 vCPUs (AMD EPYC).", "single points in HSE06, DD-PBE0, HISS, with the search for lower states, in our DFT code, 2 runs (174 to 176 atoms): 40 to 43 s each on one H200.", "HSE06 relaxation and single point, in our DFT code, 2 runs (174 to 176 atoms): 21 to 25 s each on one H200.", "r²SCAN force constants by finite differences, in our DFT code (176 atoms): 313 s on 8 vCPUs (AMD EPYC).", "the molecule H₂ in each method, in our DFT code (2 atoms): 63 s on one H200.", "rough r²SCAN relaxations of a search, in our DFT code (174 atoms): 8 s on one H200.", "r²SCAN relaxation and single point, in our DFT code (174 atoms): 17 s on one H200.", "single points in r²SCAN, HSE06, DD-PBE0, HISS, with the search for lower states, in our DFT code (174 atoms): 135 s on one H200.", "single points in HSE06, with the search for lower states, in our DFT code (174 atoms): 39 s on one H200."]}